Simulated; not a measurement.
{"formula": "In2Ti3S6", "space_group": "P-1", "property": "magnetic ground state among collinear orders", "method": {"name": "r²SCAN", "program": "dft", "known_error": "On metals with no moment on V to Ni or in an f shell in our tests, it told rightly whether a magnet has a net moment or is an antiferromagnet in 4 of 7, gave moments to 7 of 18 that have no magnetic order, and made weak magnets' moments several times too large. Its competing phases and elements may have used any of our builds. Put on one zero, their energies agreed within 0.13 meV per atom in nine of ten, but about one magnetic run in fifty ended in another state."}, "notes": ["The moments are spins alone, and a site's is that within a sphere whose radius is about 0.4 of its atom's shortest bond.", "A label such as Ti1 counts that element's sites, in the structure's order.", "Without a U, r²SCAN can turn an insulating sulfide or selenide with moments into a metal, as r²SCAN did GaV₄S₈ in our tests, though most such metals had no gap in HSE06 either."], "caution": "Some of these results are doubtful; see the notes after them.", "values": {"magnetic_order": "antiferromagnetic", "kind_of_order_is_decided_in_this_method": true, "net_moment_μB_per_formula_unit": 0.0, "site_moments_μB": {"Ti1": [0.28, -0.28], "Ti2": [0.44, -0.44]}, "list_of_orders": [{"order": "the ground state's order (spins opposed in 1/4 of the Ti–Ti pairs at 3.40 Å and half at 8.27 Å)", "energy_meV_per_magnetic_atom": -0.4}, {"order": "parallel spins (0.2 μB on Ti)", "energy_meV_per_magnetic_atom": 0}, {"order": "spins opposed in none of the Ti–Ti pairs at 3.40 Å and all at 8.27 Å (0.2 μB on Ti)", "energy_meV_per_magnetic_atom": 0.9}]}, "structure": {"cell": {"a": 5.99, "b": 5.999, "c": 8.3, "alpha": 75.99, "beta": 83.37, "gamma": 60.05}, "sites": [["In", "2i", 0.3234, 0.8552, 0.4244], ["Ti", "1a", 0, 0, 0], ["Ti", "2i", 0.345, 0.3115, 0.9999], ["S", "2i", 0.0028, 0.2737, 0.1747], ["S", "2i", 0.3276, 0.0625, 0.8164], ["S", "2i", 0.3358, 0.6072, 0.1748]], "relaxed_in": "r²SCAN", "starting_structure": "a calculated one from the Alexandria database"}, "ground_state": {"method": "r²SCAN", "program": "dft", "energy_above_hull_meV_per_atom": 58}, "notes_on_the_results": {"notes": ["By their coarse meshes of k-points, the list's energies can be several meV off.", "The crystal's relaxation began in space group C2/m with 11 atoms in the primitive cell, and didn't keep that symmetry.", "Spins are parallel out to 3.40 Å, and opposed in all of the Ti2–Ti2 pairs at 3.57 Å and in all of the Ti1–Ti2 pairs at 3.58 Å. The spins form (010) layers 1.6 to 1.9 Å apart, three up and three down. DFT often gives a metal weak moments that the real one lacks, so this one's may not be real.", "This is the lowest state found from 18 collinear starts. The list's distances and energies, per Ti, are from rougher runs with fewer k-points, on one structure from earlier in the search, far from the final one. With the two compared states relaxed and with the full k-points, this state lies 5.3 meV per Ti below parallel spins.", "Parallel spins gain 16.1 meV per Ti by a distortion that changes the crystal's symmetry, to which an opposed order led, and the comparison allows for that."]}}